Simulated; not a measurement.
{"formula": "AgZn2Al3", "space_group": "Cmc2_1", "property": "plasma frequency and Fermi velocity", "method": {"name": "r²SCAN", "program": "The DFT code and BoltzTraP2 26.3.1", "known_error": "In our tests on 28 metals, its plasma frequencies missed the measured ones by 13% in the median and were mostly too high, most of all in the magnets Fe and FeSn, at 1.7 and 2.6 times the measured."}, "notes": ["BoltzTraP2 interpolated the bands from 1205 irreducible k-points. The sums over the Fermi surface are at 300 K, without spin–orbit coupling. The plasma frequency is Drude's, unscreened. All electrons are taken to have one mean free path λ, which isn't calculated. Correlations that make electrons heavier are left out."], "values": {"plasma_frequency_eV": 5.65, "rms_fermi_velocity_1e5_m_per_s": 10.1, "resistivity_times_mean_free_path_1e-16_ohm_m2": 16.4, "lowest_plasma_frequency_eV": 4.35, "highest_plasma_frequency_eV": 7.07, "resistivity_times_mean_free_path_along_best_axis_1e-16_ohm_m2": 11.1, "resistivity_times_mean_free_path_along_worst_axis_1e-16_ohm_m2": 26.1}, "structure": {"cell": {"a": 11.216, "b": 6.163, "c": 5.875}, "sites": [["Ag", "4a", 0, 0.043, 0], ["Zn", "8b", 0.1175, 0.2821, 0.2989], ["Al", "4a", 0, 0.3679, 0.6893], ["Al", "8b", 0.2416, 0.0058, 0.0553]], "relaxed_in": "r²SCAN", "starting_structure": "a calculated one from the Alexandria database"}, "ground_state": {"method": "r²SCAN", "program": "dft", "energy_above_hull_meV_per_atom": 87, "magnetic_order": "none"}, "notes_on_the_results": {"notes": ["The plasma frequency is 7.07 eV along c, 5.19 along b and 4.35 along a, with a root mean square of 5.65. On their own k-mesh, these sums have 0.20 states per eV and atom at the Fermi level.", "The resistivity times λ is 11.1 × 10⁻¹⁶ Ω m² along c, 18.4 along b and 26.1 along a, with a harmonic mean of 16.4."]}, "run_times": {"this_property": ["r²SCAN single point with band energies, 7 runs (12 atoms, 240 k-points): from 14 s (bands at 179 k-points) to 45 s (bands at 1,205 k-points) on 16 vCPUs, summing to 2.8 min.", "BoltzTraP2, band interpolation and Boltzmann transport, 4 runs (12 atoms, 6 bands): from 8 s (72 irreducible k-points) to 22 s (1,205 irreducible k-points) on 4 vCPUs (AMD EPYC), summing to 55 s.", "Together these used 48 vCPU-minutes."]}}